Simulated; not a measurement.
{"formula": "K2AuAsI6", "space_group": "R3", "property": "Bader charges", "method": {"name": "r²SCAN+rVV10, with Bader's analysis of the density", "program": "our DFT code", "known_error": "In our tests on over 100 crystals, our DFT code's and VASP's mean charges of an element differed by 0.01 e in the median, and by about 0.3 e at most, in perchlorates, where our DFT code's match a calculation with all the electrons."}, "notes": ["A Bader charge is not an oxidation state: in a salt it's usually smaller, and in an alloy it also counts how the atoms share the space.", "Our own script averages the atoms' charges, and gives any maximum of the density on a bond between two like atoms of a non-metal or metalloid to those atoms.", "The values leave out spin–orbit coupling.", "The remaining notes are on the crystal's structure and ground state.", "In our tests on compounds of Rh, Ir, Pd, Pt or Au with oxygen or a halogen, the gap in r²SCAN+rVV10 was typically 30 to 50% narrower than HSE06's, which may itself be too wide.", "With spin–orbit coupling a gap in r²SCAN+rVV10 is usually too narrow, so it needn't be nearer the real one than the gap without."], "caution": "The crystal's structure or ground state is in some doubt; see the notes after the results.", "values": {"mean_charges_e": {"K": 0.85, "Au": -0.03, "As": 0.63, "I": -0.38}, "mean_basin_volumes_Å3": {"K": 24.0, "Au": 30.9, "As": 18.9, "I": 47.9}}, "structure": {"cell": {"a": 8.267, "c": 19.526}, "sites": [["K", "3a", 0, 0, 0], ["K", "3a", 0, 0, 0.4774], ["Au", "3a", 0, 0, 0.182], ["As", "3a", 0, 0, 0.7494], ["I", "9b", 0.0271, 0.6055, 0.5178], ["I", "9b", 0.0982, 0.3524, 0.343]], "relaxed_in": "r²SCAN+rVV10", "starting_structure": "a calculated one from the Alexandria database"}, "ground_state": {"method": "r²SCAN+rVV10", "program": "our DFT code", "energy_above_hull_meV_per_atom": 55, "magnetic_order": "none"}, "notes_on_the_results": {"notes": ["The remaining notes are on the crystal's structure and ground state.", "The crystal's relaxation moved far from the starting structure."]}, "run_times": {"this_property": ["Our DFT code, r²SCAN+rVV10 single point with Bader charges (10 atoms, 5×5×5 k-mesh): 67 s on 4 vCPUs (Intel Xeon)."]}}